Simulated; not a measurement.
{"series": "the step H in the O vacancy → the vacancy + H on a nearby anion, in a cell of charge +1, at the O vacancy of amorphous In₂O₃ in a stack of amorphous HfO₂ on amorphous In₂O₃, by its depth at interface 1, amorphous In₂O₃ under amorphous HfO₂", "what_changes": "its depth, and with it the local bonds and strain, which differ from site to site", "about": "These values are gathered from the members' own records, and the series may have further members that aren't given here. A pair of members is compared in the methods that have both. The methods disagree on it if two put it in opposite orders, each by more than any stated margin, and it's otherwise too close to tell if one is within that margin. Signs are counted likewise. A percentage is null where the mean size is within the margin. Agreement between methods doesn't show that they're right.", "quantities": [{"quantity": "the barrier from the start, in eV", "methods_and_checks": ["Plane-wave PAW DFT, with waves that fade out about a cutoff of 510 eV and end at 561, the one k-point (¼, ¼, ¼) and 0.01 eV of Gaussian smearing. A learned potential proposed each route, and r²SCAN and HSE06 each relaxed its ends and its elastic band, unless a member's note says otherwise. The other hybrids are single points on HSE06's path, and the other functionals on r²SCAN's. Each member has its own lowest route, so the partner atoms can differ, as well as what the series changes. A route has a start and an end. Each is this route's own local minimum, with the reactants or the products side by side, and their lowest form can lie well under it. Against 10 measured activation energies of H₂'s reaction with dangling bonds and of the H's loss, with zero-point terms, HSE06 was 0.35 eV off on average (16% of their size). That missed our marks, but beat predicting no change between like cases. The others' mean misses were: HISS 0.36 eV (17%), r²SCAN 0.39 eV (18%). At the Si and Ge of a channel, its barriers counted from H₂ in the gas were on average 0.33 eV too low (21%), and its energies to free an H atom 0.48 eV too high (18%). Some of the measured barriers count from H₂ dissolved in the oxide, which could move that first error by 0.1 eV (6%) either way. Those are all in Si, SiGe, SiC or SiO₂, and no other material's, passivant's or step's energy was checked."], "members": [{"member": "at a depth of 0.6 Å (O237, which was bonded to two In and one Hf)", "note": "In HSE06 the program warned that an end may lie above its minimum, which would make the barrier from it too low. In r²SCAN another route's end, with the products placed otherwise, lies 0.28 eV under this one's, so the barrier from there is that much higher. The two paths differ in whether In13–O174, In13–O90 and In38–O126 change, so some of the functionals' spread may come from that.", "HSE06": 1.17, "HISS": 1.4, "r²SCAN": 1.13}, {"member": "at a depth of 1.3 Å (O91, which was bonded to three In and one Hf)", "note": "In HSE06 an atom over 5 Å away moves by over 0.4 Å between the ends, so the energies may include a change in the stack itself. In r²SCAN another route's end, with the products placed otherwise, lies 0.67 eV under this one's, so the barrier from there is that much higher. The two paths differ in whether In13–O90 and In24–O174 change, so some of the functionals' spread may come from that.", "HSE06": 1.47, "HISS": 1.72, "r²SCAN": 1.41}, {"member": "at a depth of 2.4 Å (O130, which was bonded to four In)", "note": "In HSE06 the program warned that an end may lie above its minimum, which would make the barrier from it too low. In HSE06 an atom over 5 Å away moves by over 0.4 Å between the ends, so the energies may include a change in the stack itself. The two paths differ in whether In13–O90, O129–Hf131, In13–O174 and Hf139–O250 change, so some of the functionals' spread may come from that.", "HSE06": 1.39, "HISS": 1.57, "r²SCAN": 1.41}, {"member": "at a depth of 6.5 Å (O86, which was bonded to four In)", "note": "The two paths differ in whether In1–O115 and In46–O57 change, so some of the functionals' spread may come from that.", "HSE06": 1.81, "HISS": 2.15, "r²SCAN": 1.69}], "agreement": {"margin": 0.05, "all methods": {"on_each_member's_sign": {"agree": 4, "disagree": 0}, "on_each_pair's_order": {"agree": 5, "disagree": 0, "too_close_to_tell": 1}}, "HISS against HSE06": {"on_each_member's_sign": {"agree": 4, "disagree": 0}, "on_each_pair's_order": {"agree": 6, "disagree": 0}, "mean_difference": 0.25, "mean_absolute_difference_as_percent_of_the_mean_size": 17.1, "mean_absolute_difference_in_changes_between_members_as_percent_of_their_mean_size": 25.0}, "r²SCAN against HSE06": {"on_each_member's_sign": {"agree": 4, "disagree": 0}, "on_each_pair's_order": {"agree": 5, "disagree": 0, "too_close_to_tell": 1}, "mean_difference": -0.05, "mean_absolute_difference_as_percent_of_the_mean_size": 4.1, "mean_absolute_difference_in_changes_between_members_as_percent_of_their_mean_size": 22.0}}}, {"quantity": "the reverse barrier, in eV", "methods_and_checks": ["Plane-wave PAW DFT, with waves that fade out about a cutoff of 510 eV and end at 561, the one k-point (¼, ¼, ¼) and 0.01 eV of Gaussian smearing. A learned potential proposed each route, and r²SCAN and HSE06 each relaxed its ends and its elastic band, unless a member's note says otherwise. The other hybrids are single points on HSE06's path, and the other functionals on r²SCAN's. Each member has its own lowest route, so the partner atoms can differ, as well as what the series changes. A route has a start and an end. Each is this route's own local minimum, with the reactants or the products side by side, and their lowest form can lie well under it. Against 10 measured activation energies of H₂'s reaction with dangling bonds and of the H's loss, with zero-point terms, HSE06 was 0.35 eV off on average (16% of their size). That missed our marks, but beat predicting no change between like cases. The others' mean misses were: HISS 0.36 eV (17%), r²SCAN 0.39 eV (18%). At the Si and Ge of a channel, its barriers counted from H₂ in the gas were on average 0.33 eV too low (21%), and its energies to free an H atom 0.48 eV too high (18%). Some of the measured barriers count from H₂ dissolved in the oxide, which could move that first error by 0.1 eV (6%) either way. Those are all in Si, SiGe, SiC or SiO₂, and no other material's, passivant's or step's energy was checked."], "members": [{"member": "at a depth of 0.6 Å (O237, which was bonded to two In and one Hf)", "note": "In HSE06 the program warned that an end may lie above its minimum, which would make the barrier from it too low. In r²SCAN another route's end, with the products placed otherwise, lies 0.28 eV under this one's, so the barrier from there is that much higher. The two paths differ in whether In13–O174, In13–O90 and In38–O126 change, so some of the functionals' spread may come from that.", "HSE06": 1.3, "HISS": 1.4, "r²SCAN": 1.17}, {"member": "at a depth of 6.5 Å (O86, which was bonded to four In)", "note": "The two paths differ in whether In1–O115 and In46–O57 change, so some of the functionals' spread may come from that.", "HSE06": 1.44, "HISS": 1.31, "r²SCAN": 1.3}], "agreement": {"margin": 0.05, "all methods": {"on_each_member's_sign": {"agree": 2, "disagree": 0}, "on_each_pair's_order": {"agree": 0, "disagree": 1}}, "HISS against HSE06": {"on_each_member's_sign": {"agree": 2, "disagree": 0}, "on_each_pair's_order": {"agree": 0, "disagree": 1}, "mean_difference": -0.015, "mean_absolute_difference_as_percent_of_the_mean_size": 8.4, "mean_absolute_difference_in_changes_between_members_as_percent_of_their_mean_size": 164.3}, "r²SCAN against HSE06": {"on_each_member's_sign": {"agree": 2, "disagree": 0}, "on_each_pair's_order": {"agree": 1, "disagree": 0}, "mean_difference": -0.135, "mean_absolute_difference_as_percent_of_the_mean_size": 9.9, "mean_absolute_difference_in_changes_between_members_as_percent_of_their_mean_size": 7.1}}}, {"quantity": "the reaction energy, in eV", "methods_and_checks": ["Plane-wave PAW DFT, with waves that fade out about a cutoff of 510 eV and end at 561, the one k-point (¼, ¼, ¼) and 0.01 eV of Gaussian smearing. A learned potential proposed each route, and r²SCAN and HSE06 each relaxed its ends and its elastic band, unless a member's note says otherwise. The other hybrids are single points on HSE06's path, and the other functionals on r²SCAN's. Each member has its own lowest route, so the partner atoms can differ, as well as what the series changes. A route has a start and an end. Each is this route's own local minimum, with the reactants or the products side by side, and their lowest form can lie well under it. Against 10 measured activation energies of H₂'s reaction with dangling bonds and of the H's loss, with zero-point terms, HSE06 was 0.35 eV off on average (16% of their size). That missed our marks, but beat predicting no change between like cases. The others' mean misses were: HISS 0.36 eV (17%), r²SCAN 0.39 eV (18%). At the Si and Ge of a channel, its barriers counted from H₂ in the gas were on average 0.33 eV too low (21%), and its energies to free an H atom 0.48 eV too high (18%). Some of the measured barriers count from H₂ dissolved in the oxide, which could move that first error by 0.1 eV (6%) either way. Those are all in Si, SiGe, SiC or SiO₂, and no other material's, passivant's or step's energy was checked."], "members": [{"member": "at a depth of 0.6 Å (O237, which was bonded to two In and one Hf)", "note": "In HSE06 the program warned that an end may lie above its minimum, which would make the barrier from it too low. In r²SCAN another route's end, with the products placed otherwise, lies 0.28 eV under this one's, so the barrier from there is that much higher. The two paths differ in whether In13–O174, In13–O90 and In38–O126 change, so some of the functionals' spread may come from that.", "HSE06": -0.13, "HISS": 0.0, "r²SCAN": -0.05}, {"member": "at a depth of 6.5 Å (O86, which was bonded to four In)", "note": "The two paths differ in whether In1–O115 and In46–O57 change, so some of the functionals' spread may come from that.", "HSE06": 0.38, "HISS": 0.84, "r²SCAN": 0.39}], "agreement": {"margin": 0.05, "all methods": {"on_each_member's_sign": {"agree": 1, "disagree": 0, "too_close_to_tell": 1}, "on_each_pair's_order": {"agree": 1, "disagree": 0}}, "HISS against HSE06": {"on_each_member's_sign": {"agree": 1, "disagree": 0, "too_close_to_tell": 1}, "on_each_pair's_order": {"agree": 1, "disagree": 0}, "mean_difference": 0.295, "mean_absolute_difference_as_percent_of_the_mean_size": 115.7, "mean_absolute_difference_in_changes_between_members_as_percent_of_their_mean_size": 64.7}, "r²SCAN against HSE06": {"on_each_member's_sign": {"agree": 1, "disagree": 0, "too_close_to_tell": 1}, "on_each_pair's_order": {"agree": 1, "disagree": 0}, "mean_difference": 0.045, "mean_absolute_difference_as_percent_of_the_mean_size": 17.6, "mean_absolute_difference_in_changes_between_members_as_percent_of_their_mean_size": 13.7}}}]}